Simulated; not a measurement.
{"formula": "C4H5CdClN2O3", "space_group": "P2_1/c", "property": "Bader charges", "method": {"name": "r²SCAN+rVV10, with Bader's analysis of the density", "program": "our DFT code", "known_error": "In our tests on over 100 crystals, our DFT code's and VASP's mean charges of an element differed by 0.01 e in the median, and by about 0.3 e at most, in perchlorates, where our DFT code's match a calculation with all the electrons."}, "notes": ["Sites are numbered by element in the order of the structure's list, and are given only where an element's atoms differ by 0.05 e or more.", "A Bader charge is not an oxidation state: in a salt it's usually smaller, and in an alloy it also counts how the atoms share the space.", "Our own script averages the atoms' charges, and gives any maximum of the density on a bond between two like atoms of a non-metal or metalloid to those atoms.", "The remaining notes are on the crystal's structure and ground state.", "The gap in r²SCAN+rVV10 is typically 20 to 30% too narrow, by our tests."], "values": {"mean_charges_e": {"Cd": 1.34, "C": 0.66, "O": -1.25, "N": -0.8, "H": 0.41, "Cl": -0.67}, "charges_of_unlike_sites_e": {"C1": 1.74, "C2": 0.49, "C3": 0.42, "C4": -0.01, "N1": -0.76, "N2": -0.83, "H1": 0.53, "H2": 0.16, "H3": 0.12, "H4": 0.64, "H5": 0.6}, "mean_basin_volumes_Å3": {"Cd": 15.5, "C": 8.6, "O": 16.8, "N": 12.2, "H": 3.6, "Cl": 31.1}}, "structure": {"cell": {"a": 6.837, "b": 10.279, "c": 10.858, "beta": 112.74}, "sites": [["Cd", "4e", 0.1859, 0.141, 0.4989], ["C", "4e", 0.2248, 0.1442, 0.2106], ["C", "4e", 0.2423, 0.0725, 0.0972], ["C", "4e", 0.2622, 0.5681, 0.4491], ["C", "4e", 0.2745, 0.5597, 0.5791], ["O", "4e", 0.192, 0.235, 0.6984], ["O", "4e", 0.2396, 0.0781, 0.3123], ["O", "4e", 0.4422, 0.6441, 0.9097], ["N", "4e", 0.213, 0.1391, 0.9856], ["N", "4e", 0.2247, 0.0529, 0.8979], ["H", "4e", 0.2107, 0.0868, 0.8066], ["H", "4e", 0.2784, 0.649, 0.3904], ["H", "4e", 0.3007, 0.6385, 0.6492], ["H", "4e", 0.3726, 0.5651, 0.8606], ["H", "4e", 0.3932, 0.6467, 0.9828], ["Cl", "4e", 0.2177, 0.589, 0.1139]], "relaxed_in": "r²SCAN+rVV10", "starting_structure": "a measured one from the Crystallography Open Database"}, "ground_state": {"method": "r²SCAN+rVV10", "program": "our DFT code", "energy_above_hull_meV_per_atom": 164, "magnetic_order": "none"}, "run_times": {"this_property": ["Our DFT code, r²SCAN+rVV10 single point with Bader charges (64 atoms, 60 k-points): 44 s on 16 vCPUs (AMD EPYC)."]}}